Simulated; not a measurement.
{"formula": "Mg4Se3S", "space_group": "Pm-3m", "property": "Seebeck coefficient against doping and temperature", "of": {"carriers": "holes"}, "method": {"name": "Boltzmann equation at a constant relaxation time, on HSE06's bands with spin–orbit coupling, as our own script fitted them to its levels and r²SCAN's", "program": "The DFT code and BoltzTraP2 26.3.1", "known_error": "In our only tests with gaps over 1 eV in r²SCAN, on three oxides and TiCoSb, whose gaps reach 2.2 eV, it fell short of all 14 measured coefficients, typically by a third."}, "notes": ["BoltzTraP2 interpolated the bands from 122 k-points that symmetry leaves distinct, and misses further points near the edges by about 1 meV.", "Each mass is that of one parabolic band with as many holes and the same conductivity or Seebeck coefficient.", "While one sign of carrier conducts, the coefficient depends on how the relaxation time changes with energy, and not on its length. The second set of values has scattering in proportion to the density of states, which in doped crystals missed measurements by more, nearly always falling short, and sometimes had the wrong sign.", "Doping only moves the Fermi level in the static crystal's bands, which is crude at 10²¹ per cm³. Phonon drag and polarons are left out, and whether the crystal can be so doped or so heated isn't calculated.", "The remaining notes are on the crystal's structure and ground state.", "The gap in r²SCAN is typically 20 to 30% too narrow, by our tests."], "caution": "Some of these results are doubtful; see the notes after them.", "values": {"net_doping_per_cm3": [1e+18, 1e+19, 1e+20, 1e+21], "seebeck_coefficient_microvolt_per_K": {"300 K": [558, 362, 182, 67], "600 K": [672, 474, 282, 126], "900 K": [742, 544, 349, 176]}, "seebeck_coefficient_with_scattering_by_density_of_states_microvolt_per_K": {"300 K": [489, 294, 121, 34], "600 K": [594, 397, 208, 72], "900 K": [660, 462, 268, 109]}, "conductivity_over_relaxation_time_1e18_per_ohm_m_s": {"300 K": [0.03, 0.3, 2.9, 26], "600 K": [0.028, 0.28, 2.7, 26], "900 K": [0.027, 0.27, 2.6, 26]}, "fermi_level_below_the_valence_band_top_eV": {"300 K": [-0.1, -0.04, 0.03, 0.18], "600 K": [-0.26, -0.14, -0.02, 0.17], "900 K": [-0.45, -0.27, -0.09, 0.14]}, "conductivity_mass_in_electron_masses": {"300 K": [0.95, 0.95, 0.98, 1.1], "600 K": [1.0, 1.0, 1.0, 1.1], "900 K": [1.1, 1.1, 1.1, 1.1]}, "seebeck_mass_in_electron_masses": {"300 K": [1.6, 1.7, 1.8, 2.3], "600 K": [2.0, 2.0, 2.1, 2.4], "900 K": [2.3, 2.3, 2.3, 2.6]}, "highest_power_factor_over_relaxation_time_1e10_W_per_m_K2_s": {"300 K": 12, "600 K": 41, "900 K": 79}, "doping_at_that_power_factor_per_cm3": {"300 K": 7e+20, "600 K": 1e+21, "900 K": 1e+21}, "seebeck_coefficient_at_that_power_factor_microvolt_per_K": {"300 K": 78, "600 K": 126, "900 K": 176}, "with_a_coefficient_of_at_least_100_microvolt_per_K": {"highest_power_factor_over_relaxation_time_1e10_W_per_m_K2_s": {"300 K": 12}, "doping_at_that_power_factor_per_cm3": {"300 K": 4e+20}, "seebeck_coefficient_at_that_power_factor_microvolt_per_K": {"300 K": 102}}, "gap_of_these_bands_eV": 2.68}, "structure": {"cell": {"a": 5.41}, "sites": [["Mg", "1a", 0, 0, 0], ["Mg", "3c", 0, 0.5, 0.5], ["Se", "3d", 0.5, 0, 0], ["S", "1b", 0.5, 0.5, 0.5]], "relaxed_in": "r²SCAN", "starting_structure": "a calculated one from the Alexandria database"}, "ground_state": {"method": "r²SCAN", "program": "dft", "energy_above_hull_meV_per_atom": 24, "magnetic_order": "none"}, "notes_on_the_results": {"notes": ["The bands are r²SCAN's, corrected by a fit to HSE06's own levels at 41 k-points. Near the edges the fit misses a point that is left out of it by about 1 meV, on average.", "The bands have a gap of 2.68 eV, against a gap of 2.49 eV in r²SCAN with spin–orbit coupling.", "Within 0.3 eV of their top, the valence bands have maxima at Γ (one valley, shared by 2 bands).", "The highest power factor is sought among the dopings of 10¹⁷ to 10²¹ per cm³ that give the coefficient the carriers' own sign, and leave the Fermi level within 0.5 eV of the gap. At 600 and 900 K it is still rising at one of those limits. At 300 K its coefficient is under 100 μV/K in size, so the carriers' own conduction of heat would leave a poor thermoelectric.", "The remaining notes are on the crystal's structure and ground state.", "Another structure of this formula, one from Alexandria in space group Pmn2_1, lies 16 meV per atom below the crystal."]}, "run_times": {"this_property": ["r²SCAN+SOC single point with band energies, 3 runs (8 atoms, 54 k-points): from 9 s (bands at 4 k-points) to 14 s (bands at 19 k-points) on 4 vCPUs (AMD EPYC), summing to 37 s.", "r²SCAN+SOC single point with band energies, 2 runs (8 atoms, 54 k-points): 9 s (bands at 39 k-points) and 11 s (bands at 69 k-points) on 16 vCPUs (AMD EPYC).", "Gaussian-process model of a hybrid's correction to the bands, 3 runs: 1 to 2 s each on 4 vCPUs (AMD EPYC), summing to 5 s.", "HSE06+SOC single point with band energies, 2 runs (8 atoms, 3×3×3 k-mesh, light settings): 43 s (bands at 16 k-points) and 64 s (bands at 21 k-points) on 16 vCPUs (AMD EPYC).", "BoltzTraP2, band interpolation and Boltzmann transport (8 atoms, 12 bands, 122 irreducible k-points): 6 s on 4 vCPUs (AMD EPYC).", "BoltzTraP2, band interpolation and search for valleys (8 atoms, 12 bands, 122 irreducible k-points): 3 s on 4 vCPUs (AMD EPYC).", "Together these used 37 vCPU-minutes."]}}